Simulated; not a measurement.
{"formula": "Mg4TiN4", "space_group": "P-1", "property": "large polarons", "method": {"name": "r²SCAN, by Fröhlich's model and Feynman's solution of it, from the band masses, the Born charges and the vibrations at Γ", "program": "dft", "known_error": "In our tests on six simple semiconductors and halides, the electrons' coupling lay within 20% of the value that follows from measurements in five (listed by Devreese, arXiv:cond-mat/0004497) and was half of it in CuCl (whose measured phonon we took from memory), and holes, edges of d or f bands and compounds of Pb, Bi or Po weren't tested."}, "notes": ["Masses are in electron masses, at the polar phonons' energy from each band edge, and α is the Fröhlich coupling. The model leaves out short-range forces, which can trap a carrier whatever its α.", "Here k is in the reciprocal vectors of the cell that is given.", "The remaining notes are on the crystal's structure and ground state.", "The gap in r²SCAN is typically 20 to 30% too narrow, by our tests."], "values": {"electron_frohlich_coupling": 0.977, "electron_polaron_binding_meV": 80, "electron_polaron_mass_m_e": 0.6, "hole_frohlich_coupling": 2.77, "hole_polaron_binding_meV": 230, "hole_polaron_mass_m_e": 7.8, "mean_longitudinal_polar_phonon_meV": 80}, "structure": {"cell": {"a": 5.424, "b": 5.443, "c": 8.218, "alpha": 70.68, "beta": 83.59, "gamma": 68.87}, "sites": [["Mg", "2i", 0.2267, 0.3235, 0.2957], ["Mg", "2i", 0.2366, 0.5549, 0.9259], ["Mg", "2i", 0.242, 0.9793, 0.0867], ["Mg", "2i", 0.2548, 0.7401, 0.5028], ["Ti", "2i", 0.2222, 0.1072, 0.7301], ["N", "2i", 0.0063, 0.9148, 0.696], ["N", "2i", 0.01, 0.309, 0.8792], ["N", "2i", 0.3404, 0.3196, 0.5267], ["N", "2i", 0.4929, 0.8088, 0.8915]], "relaxed_in": "r²SCAN", "starting_structure": "a calculated one from the Materials Project"}, "ground_state": {"method": "r²SCAN", "program": "dft", "energy_above_hull_meV_per_atom": 34, "magnetic_order": "none"}, "notes_on_the_results": {"notes": ["ε∞ is 5.37 and ε₀ is 12.3, and 1/ε∞ − 1/ε₀, as a mean over directions, is 0.105. The longitudinal polar modes that screen most lie between 50 and 101 meV.", "Electrons, at Γ: the conductivity mass is 0.50, and α uses ⟨√m⟩² = 0.50. Summed over the polar modes, α is 0.98, and with a mean phonon of 80 meV the length √(ħ/2mω) is 9.7 Å. The polaron is bound by 79.6 meV, and its mass is 0.60.", "Holes, at the zone-boundary point k = (0.5, 0, −0.5): the conductivity mass is 3.7, and α uses ⟨√m⟩² = 4.0. Summed over the polar modes, α is 2.77, and with a mean phonon of 80 meV the length √(ħ/2mω) is 3.5 Å. The polaron is bound by 230 meV, and its mass is 7.8. With the band's anisotropy, the coupling adds to the polaron's mass, to first order, as α = 3.57 would in a round band. By direction and band, the masses run from about 1.4 to 12 or more, so one mass stands for them only roughly. So heavy a carrier, with so short a length, may really be a small polaron, which this model doesn't describe. Many carriers would lie further from the edge than the band was followed, so the conductivity mass and the polaron's mass are rough.", "Each band within 0.12 eV of an edge is calculated out to 0.4 Å⁻¹ from it, and interpolated smoothly between the calculated directions. The conductivity mass is from the carriers' mean squared speed in those bands, by Boltzmann's weights. Their kT is set to two fifths of the phonons' energy, so that a parabolic band's current would be carried at that energy.", "For the coupling and the range of masses, a band is taken as a parabola in each direction, which understates α and the polaron's mass where it flattens further out. Where it doesn't reach the phonons' energy, the parabola is fitted where it comes nearest to that, and is rough. In the coupling, a split-off band counts by its Boltzmann factor at 300 K, or is left out if it's over 0.04 eV away and flat in some direction. A polaron's mass is the conductivity mass times the factor that Feynman's whole solution gives for the ellipsoid that best fits its band."]}, "run_times": {"this_property": ["r²SCAN DFPT Γ-point phonons, permittivity and Born charges with their ground state (18 atoms, 75 k-points, further k-points of its own for the field's response): 61 s on 16 vCPUs (AMD EPYC).", "r²SCAN single point with band energies, 2 runs (18 atoms, 60 k-points, bands at 189 k-points): 7 to 10 s each on 16 vCPUs (AMD EPYC).", "Together these used 21 vCPU-minutes."]}}